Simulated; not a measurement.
{"film": "amorphous Ga–Zn oxide (Ga:Zn = 1:5)", "defect": "two H in an oxygen vacancy", "method": "Plane-wave PAW DFT in VASP 6.6.1, with the potentials In_d, Ga_d_GW, Zn, O and H, at 450 eV, in a periodic amorphous cell of about 72 metal atoms, made self-consistent at the one k-point (¼, ¼, ¼). Each run begins with a rough one in PBEsol, which in a charged cell gives a BRMIX warning, as it starts from neutral atoms. Every run is a single point at a structure that r²SCAN relaxed in our DFT code, in a cell that a learned potential had quenched. A defect's structure is a minimum from a search about one site. It needn't be the lowest there, nor its charge the stable one. The cell has one defect for about 100 O, and a uniform background cancels any charge. Its O are matched to the perfect film's by the least movement, which also names any vacant site, and a distance from the defect is from the nearest of that site and its H. r²SCAN and LAK are meta-GGAs, and HSE06 is a screened hybrid. A quadrupole coupling, as NMR sees it, is C_Q = eQV_zz/h, where V_zz is the largest principal value in size of the electric field gradient at the nucleus, with the atoms at rest and no spin. η is that tensor's asymmetry, from 0 to 1, and near 1 the sign of C_Q means little. Q is 2.85783 for ²H, −25.58 for ¹⁷O, 772 for ¹¹⁵In, 107 for ⁷¹Ga and 122 for ⁶⁷Zn, in mb (Pyykkö, Mol. Phys. 116, 1328, 2018), the last good to 8%. The cores are frozen, so their polarisation is left out. The atoms described are any H, any hydroxyl's O, the nearest metal to any H on metal and, where electrons are trapped, the nearby metal or pair of metals whose spheres gain most s electrons in r²SCAN. Beside an H, those must also match the metals that hold the electrons in our DFT code. If that leaves no O or no metal, the most changed one is added, which is that within 4 Å whose 1s level the defect moves most, up or down. In, Ga and Zn count as bonded to O within 2.65, 2.35 and 2.5 Å, and to H within 2.45, 2.2 and 2.25, and H to O within 1.3.", "film's_making": "The film is modelled by 7 cubic, periodic and stoichiometric cells of 150 atoms, with no surface and no hydrogen of their own. A learned potential cooled each from a melt, at 30 K/ps from 1,900 to 700 K, at no pressure. Most compositions were cooled more slowly, but those like this one then tend to crystallise. 1 more of this film's cells was dropped for beginning to crystallise. r²SCAN relaxed the cells to zero pressure, though a cube keeps a shear stress of about 1 GPa, and aged them: it put a vacancy (neutral, and +2) or a proton at each O, or a hydride beside each metal atom, relaxed, undid that and relaxed again, and kept any form that was over 0.04 eV lower with no O–O or metal–metal bond. A wider search can still find lower ones. A sputtered or ALD film isn't made so, and its structure may differ.", "known_errors": "Against PySCF's r²SCAN with all electrons in 11 small molecules, the gradients at In, Ga and Zn were on average 10 to 12% too small with the usual potentials, and 2 to 4% with semicore ones, which free the next s and p shells. With either they were about 4% too small at O, and 3% too large at H. In four cells of amorphous InGaZnO₄, semicore potentials raised In's by 10%, Ga's by 9% and Zn's by 4%. No value here is corrected for that. In five defects' cells with the usual potentials, a cutoff of 600 eV or four k-points moved an element's in r²SCAN by under 1% on average. No larger cell was tried, and no second code has repeated a film.", "lab_check": "Against seven measured couplings of Zn, Ga and O in crystalline oxides and hydroxides, r²SCAN's median miss was 20%, which misses our bar of 15%, LAK's 20% and HSE06's 18%. r²SCAN's were 20 to 26% too small at three Ga, 43% at the one Zn, and up to 17% too large at three O. With semicore potentials, which we tried afterwards, its median miss was 18%. We found none at In or H, or in a film.", "series": "Quadrupole couplings: pairs of H in oxygen vacancies in amorphous Ga–Zn oxide (Ga:Zn = 1:5)", "cell": {"name": "cell 3, site 84", "atoms_with_no_defect": "Ga12 Zn60 O78", "side_Å": 12.41, "film's_density_g/cm³": 5.27}, "charge": "+2", "hydrogen_is": "one H on metal and a hydroxyl", "metals_about_the_vacant_site_in_the_perfect_film": "Ga2Zn", "atoms_within_4_Å_of_the_defect_or_described_below,_by_their_numbers_in_this_cell,_xyz_in_Å": "the vacant site: -0.12 -0.03 0.06; H 149: 0.00 0.00 0.00; H 150: -1.49 -3.94 0.48; O 93: -1.16 -4.77 0.12; Ga 4: 0.26 -0.54 -1.50; Zn 31: 1.32 1.10 0.79; O 131: -2.69 -4.38 2.29; Zn 51: -2.10 -6.04 1.40; Zn 65: -1.53 -5.13 -1.80; Zn 29: 0.81 -5.02 0.03; O 132: 0.71 0.98 -2.46; Ga 1: -1.61 -3.22 3.13; O 106: 0.52 0.81 2.61; O 94: -1.18 -1.60 2.12; O 108: 1.53 -1.89 -1.43; Ga 9: -2.56 -0.56 1.50; O 90: 2.84 -0.12 0.48; O 112: -1.26 -1.01 -2.44; O 114: -3.05 -0.24 -0.25; Zn 59: 2.16 -1.99 0.48; O 86: 1.20 2.94 0.20; O 91: -2.43 1.27 1.81; Ga 3: 0.36 -1.02 3.19; Zn 54: 0.51 2.86 -1.63; O 138: 0.13 -3.67 3.43; Zn 19: -4.53 -4.60 1.89; O 78: 0.60 -5.18 -1.94; O 135: -4.09 6.05 0.89; Ga 5: -2.99 -0.50 -2.07; O 95: 2.11 -3.86 0.82; Zn 24: -3.34 1.62 0.04; O 142: 2.00 -1.60 2.58; O 118: -2.71 5.77 -1.65; O 122: -2.30 -3.98 -3.13; Zn 20: -1.16 1.53 3.30; O 133: -4.88 -4.50 -1.25; Ga 6: -4.35 6.17 -0.96; Zn 42: -1.16 1.33 -3.54; O 72: -1.28 4.86 2.11", "nuclei": [{"nucleus": "²H of atom 149", "is": "an H on metal", "neighbours_(and_how_many_O_each_metal_has)": "Ga at 1.62 Å (3 O), Zn at 1.90 Å (3 O); nearest O at 2.74 and 2.78 Å", "C_Q_MHz": {"r²SCAN": 0.062, "LAK": 0.065, "HSE06": 0.063}, "η": {"r²SCAN": 0.32, "LAK": 0.3, "HSE06": 0.33}}, {"nucleus": "²H of atom 150", "is": "a hydroxyl's H", "neighbours_(and_how_many_O_each_metal_has)": "nearest O at 0.966 and 2.21 Å; its O has Zn at 1.99 Å (4 O), Zn at 1.99 Å (4 O), Zn at 2.03 Å (4 O)", "C_Q_MHz": {"r²SCAN": 0.299, "LAK": 0.3, "HSE06": 0.301}, "η": {"r²SCAN": 0.01, "LAK": 0.01, "HSE06": 0.02}}, {"nucleus": "¹⁷O of atom 93", "is": "a hydroxyl's O", "neighbours_(and_how_many_O_each_metal_has)": "Zn at 1.99 Å (4 O), Zn at 1.99 Å (4 O), Zn at 2.03 Å (4 O); H at 0.966 Å", "from_the_defect_Å": 0.97, "in_the_perfect_film": "Zn at 1.87 Å (4 O), Zn at 1.89 Å (4 O), Zn at 1.90 Å (4 O)", "moved_from_there_Å": 0.14, "in_the_perfect_film_in_r²SCAN": {"C_Q_MHz": 2.65, "η": 0.37}, "C_Q_MHz": {"r²SCAN": -6.35, "LAK": -6.58, "HSE06": -6.42}, "η": {"r²SCAN": 0.07, "LAK": 0.08, "HSE06": 0.06}}, {"nucleus": "⁷¹Ga of atom 4", "is": "the nearest metal to an H on metal", "neighbours": "O at 1.84, 1.85 and 1.86 Å; H at 1.62 Å; nearest metal Zn at 3.02 Å", "from_the_defect_Å": 1.62, "in_the_perfect_film": "O at 1.82, 1.84, 1.84 and 1.85 Å; nearest metal Zn at 3.05 Å", "moved_from_there_Å": 0.14, "in_the_perfect_film_in_r²SCAN": {"C_Q_MHz": -7.5, "η": 0.56}, "C_Q_MHz": {"r²SCAN": 7.9, "LAK": 7.9, "HSE06": 8.3}, "η": {"r²SCAN": 0.66, "LAK": 0.63, "HSE06": 0.68}}], "other_atoms_within_4_Å": {"columns": "the atom (and its neighbours), its distance from the defect in Å, C_Q in MHz in the perfect film in r²SCAN, the same here in r²SCAN, LAK and HSE06, and η here in r²SCAN", "rows": ["Zn 31 (3 O and 1 H, was 4 O) 1.90 -14.3 27.2 27.6 27.6 0.58", "O 131 (GaZn2) 2.21 -4.15 -4.25 -3.88 -4.48 0.98", "Zn 51 (4 O) 2.37 27.7 -27.3 -27.5 -28.7 0.40", "Zn 65 (4 O) 2.57 37.7 27.5 27.7 28.1 0.27", "Zn 29 (4 O) 2.58 -20.8 16.8 17.0 17.4 0.71", "O 132 (GaZn3) 2.74 2.67 2.45 2.28 2.57 0.11", "Ga 1 (4 O) 2.75 22.2 24.1 24.4 25.3 0.28", "O 106 (GaZn3) 2.77 -2.32 -2.11 -2.00 -2.19 0.95", "O 94 (Ga3) 2.80 6.20 5.15 4.82 5.32 0.82", "O 108 (GaZn3) 2.82 -3.14 -3.15 -3.01 -3.31 0.26", "Ga 9 (4 O) 2.88 13.6 -16.1 -16.2 -16.9 0.05", "O 90 (Zn4) 2.88 2.12 2.57 2.53 2.59 0.54", "O 112 (Ga2Zn, was Ga2Zn2) 2.91 4.00 4.27 3.94 4.47 0.94", "O 114 (Ga2Zn) 2.96 4.26 5.00 4.72 5.17 0.74", "Zn 59 (4 O) 2.98 44.3 46.6 47.5 47.0 0.42", "O 86 (Zn4) 3.18 2.05 2.24 2.02 2.36 0.37", "O 91 (GaZn3) 3.18 4.27 1.74 1.54 1.84 0.11", "Ga 3 (4 O) 3.32 -19.7 -22.6 -22.8 -23.6 0.58", "Zn 54 (4 O) 3.33 -19.3 -18.9 -19.0 -20.1 0.94", "O 138 (GaZn2) 3.37 -4.35 -4.66 -4.39 -4.82 0.82", "Zn 19 (4 O) 3.42 -21.1 21.3 21.7 21.7 0.92", "O 78 (Zn4) 3.43 1.99 1.97 2.06 1.94 0.71", "O 135 (GaZn3) 3.58 2.85 2.12 2.02 2.17 0.41", "Ga 5 (4 O) 3.60 11.7 -10.4 -10.5 -11.0 0.81", "O 95 (Zn4) 3.62 -2.66 -2.66 -2.49 -2.75 0.86", "Zn 24 (3 O, was 5 O) 3.62 -32.5 -46.2 -45.9 -49.0 0.92", "O 142 (GaZn3) 3.64 -2.39 -2.91 -2.77 -3.05 0.65", "O 118 (GaZn2) 3.65 4.84 4.63 4.27 4.83 0.71", "O 122 (Zn4) 3.70 3.62 -3.64 -3.44 -3.76 0.94", "Zn 20 (4 O) 3.75 28.3 28.6 29.3 28.9 0.37", "O 133 (GaZn2) 3.84 4.90 4.84 4.43 5.06 0.19", "Ga 6 (4 O) 3.94 12.5 -11.9 -11.9 -12.6 0.52", "Zn 42 (4 O, was 5 O) 3.95 22.8 -23.3 -23.6 -24.1 0.81", "O 72 (Zn3) 3.97 4.74 4.85 4.41 5.05 0.23"]}, "run_times": ["r²SCAN ground state, with core levels and field gradients, in VASP, 2 runs (150 to 151 atoms): 329 to 517 s each on 16 vCPUs (AMD EPYC).", "LAK ground state, with core levels and field gradients, in VASP (151 atoms): 489 s on 16 vCPUs (AMD EPYC).", "HSE06 ground state, with core levels and field gradients, in VASP (151 atoms): 2,469 s on 16 vCPUs (AMD EPYC)."]}